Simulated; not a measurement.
{"formula": "K3GdBr6", "space_group": "C2", "property": "lattice thermal conductivity", "of": {"temperature_K": 600}, "method": {"name": "the phonons' Boltzmann equation by relaxation times, with three-phonon and isotope scattering but none by spins, and wave-like tunnelling between branches, on forces from r²SCAN+rVV10", "program": "The DFT code and phono3py 4.13, with our own scripts for the force constants", "known_error": "In our tests near 300 K, some in PBEsol, crystals that were too anharmonic for this method or had imaginary modes came out at 0.3 to 4 times the measured value."}, "notes": ["The crystal is taken as perfectly ordered, and any mixing of its elements on one kind of site, as in a solid solution, would usually lower the conductivity, and greatly if their masses differ widely.", "The forces are those of the ferromagnetic state that was calculated, at 0 K. Heat that the spins carry is left out, and so is their scattering of phonons. That scattering would lower the lattice's part, above all where the spins are disordered. In our test at 300 K, MnF₂, MnO and MnTe, and NiO and Fe₂O₃ with a U, came out at 0.7 to 1.4 times their measured conductivities, but Cr₂O₃ at 3.4 times.", "An element's sites are numbered in the order in which the structure lists them.", "Wavevectors q are in the reciprocal axes of the conventional cell.", "The remaining notes are on the crystal's structure and ground state.", "The gap of a halide in r²SCAN+rVV10 is typically 25 to 35% too narrow, by our tests.", "r²SCAN+rVV10 can choose the wrong magnetic order, or give one to a crystal that really has none."], "caution": "Some of these results are doubtful; see the notes after them.", "structure": {"cell": {"a": 8.008, "b": 13.444, "c": 7.681, "beta": 110.86}, "sites": [["K", "2a", 0, 0, 0], ["K", "2a", 0, 0.324, 0], ["K", "2b", 0, 0.8437, 0.5], ["Gd", "2a", 0, 0.6581, 0], ["Br", "4c", 0.2075, 0.6615, 0.7689], ["Br", "4c", 0.2223, 0.8084, 0.2252], ["Br", "4c", 0.2287, 0.5103, 0.2281]], "relaxed_in": "r²SCAN+rVV10", "starting_structure": "a calculated one, made by putting other elements into a structure from the Materials Project or the Crystallography Open Database and relaxing it with the learned potential PET-OMat"}, "values": {"conductivity_W_per_m_K": null}, "ground_state": {"method": "r²SCAN+rVV10", "program": "dft", "energy_above_hull_meV_per_atom": 60, "magnetic_order": "ferromagnetic", "kind_of_order_is_decided_in_this_method": false}, "notes_on_the_results": {"notes": ["The conductivity isn't settled, since the fitted force constants give imaginary phonons, among them one of 5i cm⁻¹ at q = (1/2, 1/2, 1/2) (in the Brillouin zone of C2), with 64% of its kinetic energy on Br (22% on Br2 and 22% on Br3) and 31% on K (18% on K2 and 11% on K3), which may be the fit's error or a real instability.", "With the imaginary modes simply left out, phono3py gives 0.35 W/(m K) at 600 K, as a mean over directions, with principal values from 0.24 to 0.42. That is by relaxation times and tunnelling, and without four-phonon scattering. It may be far off, and counts as no value. In our test in DFT, five real crystals with modes of up to 110i cm⁻¹ came out at 0.3 to 1.9 times their measured conductivities.", "Its harmonic spectrum, by frozen waves, leaves it unsettled whether any mode is imaginary. The lowest came out at 2i cm⁻¹ at q = (1/2, 1/2, 1/2).", "The remaining notes are on the crystal's structure and ground state.", "The magnetic order is undecided, since the lowest states are too close to rank with confidence. The spins lie 7.7 Å or more apart and hardly couple, so they would be paramagnetic at all but the lowest temperatures."]}, "run_times": {"this_property": ["Drawing of randomly displaced supercells: 2 s on 4 vCPUs (AMD EPYC).", "r²SCAN+rVV10 single point, 136 runs (spin-polarised): from 7 s (40 atoms, 2 k-points) to 86 s (50 atoms, 4 k-points) on 16 vCPUs, summing to 49 min.", "r²SCAN+rVV10 single point, 10 runs (spin-polarised): from 27 s to 53 s (both of those: 30 atoms, 2 k-points) on 4 vCPUs (Intel Xeon), summing to 6.8 min.", "PBEsol single point (10 atoms, 3×3×3 k-mesh, spin-polarised): 20 s on 4 vCPUs (Intel Xeon).", "PBEsol relaxation (10 atoms, 3×3×3 k-mesh, spin-polarised, 6 steps): 45 s on 4 vCPUs (Intel Xeon).", "PBEsol relaxation (10 atoms, 96 k-points, spin-polarised, 2 steps): 56 s on 16 vCPUs (Intel Xeon).", "PBEsol single point with band energies, 2 runs (10 atoms, 96 k-points, spin-polarised): 24 s (bands at 47 k-points) and 30 s (bands at 82 k-points) on 16 vCPUs (Intel Xeon).", "PBEsol DFPT permittivity and Born charges with their ground state (10 atoms, 32 k-points, further k-points of its own for the field's response, spin-polarised): 40 s on 16 vCPUs (Intel Xeon).", "phono3py, harmonic phonons, after a fit of force constants to given forces (10 atoms, 990 q-points): 87 s on 16 vCPUs (AMD EPYC).", "phono3py, phonon Boltzmann transport by relaxation times with three-phonon scattering, after a fit of force constants to given forces (10 atoms, 990 q-points): 3.6 min on 16 vCPUs (AMD EPYC).", "Together these used 16 vCPU-hours."]}}